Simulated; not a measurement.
{"formula": "K2BC3N3", "space_group": "Fdd2", "property": "band gap", "method": {"name": "HSE06, without phonons or spin–orbit coupling, but for the values that name the coupling", "program": "dft", "known_error": "In our tests on 150 semiconductors to which it gave 1 to 4 eV, HSE06 missed the measured gap by 0.3 eV on average, and was up to about 1 eV too narrow in ionic ones."}, "structure": {"cell": {"a": 10.708, "b": 13.32, "c": 8.961}, "sites": [["K", "16b", 0.0854, 0.2055, 0], ["B", "8a", 0, 0, 0.2913], ["C", "8a", 0, 0, 0.124], ["C", "16b", 0.1008, 0.4441, 0.8738], ["N", "8a", 0, 0, 0.9925], ["N", "16b", 0.0675, 0.1521, 0.6853]], "relaxed_in": "r²SCAN", "starting_structure": "a calculated one from the Materials Project"}, "values": {"band_gap_eV": 3.44, "gap_type": "direct", "valence_top_at": "Γ", "conduction_bottom_at": "Γ", "least_direct_gap_eV": 3.44, "band_gap_with_spin_orbit_eV": 3.44}, "ground_state": {"method": "r²SCAN", "program": "dft", "energy_above_hull_meV_per_atom": 344, "band_gap_eV": 2.74, "magnetic_order": "none"}, "notes_on_the_results": {"notes": ["Spin–orbit coupling doesn't change the gap in r²SCAN on this structure, and so is taken not to change HSE06's."]}, "run_times": {"this_property": ["HSE06 single point with band energies (18 atoms, 32 k-points, bands at 3 k-points): 23 s on 16 vCPUs (AMD EPYC).", "r²SCAN+SOC single point with band energies (18 atoms, 32 k-points, with a search for the band edges over many further k-points): 38 s on 16 vCPUs (AMD EPYC).", "Together these used 16 vCPU-minutes.", "Of these, the runs added for a study of the band edges with spin–orbit coupling (methods run: r²SCAN+SOC) used 10 vCPU-minutes.", "A calculation may also rest on runs that weren't added for it."]}}